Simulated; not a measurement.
{"formula": "Sr2CuGe2Si", "space_group": "Fmmm", "property": "electric field gradients and quadrupole couplings", "method": {"name": "r²SCAN", "program": "dft", "known_error": "In our tests on 74 crystals, 83 quadrupole couplings of various elements lay typically 10% from the measured ones, and within 25% four times in five, though small ones can be far off."}, "notes": ["The gradients are for atoms at rest. Vzz is the tensor's principal value of largest size. A coupling is the size of eQVzz/h, for the isotope's tabulated quadrupole moment Q (Stone, IAEA, INDC(NDS)-0833, 2021). A site's number counts its element's sites in the structure's order."], "caution": "Some of these results are doubtful; see the notes after them.", "values": {"sites": {"Sr1": {"Vzz_1e21_V_per_m2": -0.89, "asymmetry": 0.55, "isotope": "87Sr", "quadrupole_coupling_size_MHz": 6.6, "highest_NQR_line_MHz": 1.07}, "Sr2": {"Vzz_1e21_V_per_m2": 0.58, "asymmetry": 0.11, "isotope": "87Sr", "quadrupole_coupling_size_MHz": 4.26, "highest_NQR_line_MHz": 0.71}, "Cu": {"Vzz_1e21_V_per_m2": 5.09, "asymmetry": 0.24, "Vzz_axis": "along b", "isotope": "63Cu", "quadrupole_coupling_size_MHz": 27.1, "highest_NQR_line_MHz": 13.7}, "Ge": {"Vzz_1e21_V_per_m2": 6.07, "asymmetry": 0.18, "isotope": "73Ge", "quadrupole_coupling_size_MHz": 28.8, "highest_NQR_line_MHz": 4.78}, "Si": {"Vzz_1e21_V_per_m2": 2.65, "asymmetry": 0.05}}}, "structure": {"cell": {"a": 8.344, "b": 9.316, "c": 14.469}, "sites": [["Sr", "8f", 0.25, 0.25, 0.25], ["Sr", "8h", 0, 0.2452, 0], ["Cu", "8i", 0, 0, 0.3291], ["Ge", "16n", 0.2459, 0, 0.4138], ["Si", "8i", 0, 0, 0.1695]], "relaxed_in": "r²SCAN", "starting_structure": "a calculated one from the Open Quantum Materials Database"}, "ground_state": {"method": "r²SCAN", "program": "dft", "energy_above_hull_meV_per_atom": 3, "magnetic_order": "none"}, "notes_on_the_results": {"notes": ["By Löwdin's projections, Cu's d orbitals hold 9.72 electrons, and dxy + dx²−y² − (dxz + dyz)/2 − dz² is −0.05, with z along the axis of Vzz. These counts move charge from anions to cations, so they compare only between sites with like neighbours, and to about 0.03 electron. A positive imbalance makes Vzz more positive, but uneven p orbitals, which aren't counted, often outweigh it.", "At Sr1, Sr2, Ge and Si, a coarser mesh of k-points may change the gradient by up to a quarter, or by 0.04 × 10²¹ V/m² where it is small."]}, "run_times": {"this_property": ["r²SCAN single point with electric field gradients, 2 runs (12 atoms): 12 s (360 k-points) and 17 s (720 k-points) on 16 vCPUs (AMD EPYC).", "r²SCAN single point (12 atoms, 360 k-points): 15 s on 16 vCPUs (AMD EPYC).", "Together these used 12 vCPU-minutes."]}}